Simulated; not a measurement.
{"formula": "Rb2TlInF6", "space_group": "R-3", "property": "orbital make-up of the electronic states", "method": {"name": "r²SCAN, with Löwdin's projections of the states", "program": "our DFT code", "known_error": "In our tests on 61 crystals, our DFT code and VASP agreed within 0.05 eV on a centre and 1 point on a share nine times in ten, but another choice of orbitals often changes a share by 10 to 60% of itself, and typically moves a centre by 0.1 eV, or by 0.3 for an early metal's d and 0.7 for a metal's p."}, "notes": ["Our DFT code projects the states on free atoms' orbitals, made orthogonal by Löwdin's method, and our own script averages over energy, so counts and shares are approximate.", "A shell's centre is the mean energy of the middle 80% of its filled states, over all its element's atoms, and its marks are the means around their 10% and 90% points. Its count includes its share of the bonds, so a formally empty shell has one too.", "What a shell has below the lowest energy that is counted, as in the 2s bands of N, O and F, is left out, so its count can be short.", "Energies are from the valence-band top, and states are counted down to −12 eV, or −17 for Rb 4p, Tl 6s and In 5s. A shell may have gaps between its marks, so its centre is a mean and needn't be a level. Weight in a distant band can pull a mark far out, and the centre too.", "The shares of the highest filled and the lowest empty state are means over any states that are degenerate with them. Those within 0.3 eV can differ, since a flatter band nearby can outweigh that state.", "The rest of the states lies in shells that aren't named, such as most elements' outer s, or in no orbital, as between the atoms. Most metals' empty p shells aren't projected on, so their neighbours' counts and shares take in part of that weight.", "These states are calculated without spin–orbit coupling, which would split In 5p, Rb 4p and Tl 6p.", "The remaining notes are on the crystal's structure and ground state.", "Without spin–orbit coupling, the gap in r²SCAN of a halide of Tl or Pb is typically about 10% too narrow.", "With spin–orbit coupling a gap in r²SCAN is usually too narrow, so it needn't be nearer the real one than the gap without."], "structure": {"cell": {"a": 6.683, "c": 15.383}, "sites": [["Rb", "6c", 0, 0, 0.2581], ["Tl", "3a", 0, 0, 0], ["In", "3b", 0, 0, 0.5], ["F", "18f", 0.0541, 0.2769, 0.5785]], "relaxed_in": "r²SCAN", "starting_structure": "a calculated one from the Alexandria database"}, "values": {"filled_shells": {"Rb 4p": {"electrons_per_atom": 6.0, "centre_eV": -8.63, "lower_mark_eV": -8.7, "upper_mark_eV": -8.6}, "Tl 6s": {"electrons_per_atom": 1.8, "centre_eV": -1.95, "lower_mark_eV": -4.7, "upper_mark_eV": -0.1}, "Tl 6p": {"electrons_per_atom": 0.4, "centre_eV": -3.14, "lower_mark_eV": -7.0, "upper_mark_eV": -2.2}, "In 5s": {"electrons_per_atom": 0.4, "centre_eV": -5.25, "lower_mark_eV": -5.5, "upper_mark_eV": -4.4}, "In 5p": {"electrons_per_atom": 0.6, "centre_eV": -3.53, "lower_mark_eV": -5.5, "upper_mark_eV": -2.3}, "F 2p": {"electrons_per_atom": 5.7, "centre_eV": -2.53, "lower_mark_eV": -4.1, "upper_mark_eV": -2.0}}, "shares_within_0.3_eV_of_the_valence_band_top_percent": {"Tl 6s": 49, "F 2p": 45, "In 5p": 1, "the rest": 4}, "shares_within_0.3_eV_of_the_conduction_band_bottom_percent": {"Tl 6p": 44, "In 5s": 20, "F 2p": 9, "Tl 6s": 1, "the rest": 25}, "shares_of_the_highest_filled_state_percent": {"Tl 6s": 49, "F 2p": 48, "In 5s": 1, "the rest": 3}, "shares_of_the_lowest_empty_state_percent": {"Tl 6p": 51, "In 5s": 17, "F 2p": 8, "the rest": 24}}, "ground_state": {"method": "r²SCAN", "program": "our DFT code", "energy_above_hull_meV_per_atom": 3, "magnetic_order": "none"}, "notes_on_the_results": {"notes": ["The highest energy at which Rb 4p holds most of the states is −8.52 eV, and the next band begins 2.80 eV above that."]}, "run_times": {"this_property": ["Our DFT code, r²SCAN single point with density of states (10 atoms, 5×5×5 k-mesh, 10×10×10 k-mesh for the density of states): 20 s on 16 vCPUs (Intel Xeon)."]}}